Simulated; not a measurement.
{"formula": "Y3Ni7Zn2", "space_group": "R-3m", "property": "relaxed structure and formation energy", "method": {"name": "r²SCAN", "program": "dft", "known_error": "On alloys and other crystals with few anions or none in our tests, it missed measured formation enthalpies by 0.05 eV per atom and volumes by 1.5% on average. Its competing phases and elements may have used any of our builds. Put on one zero, their energies agreed within 0.13 meV per atom in nine of ten, but about one magnetic run in fifty ended in another state."}, "notes": ["A learned potential took the relaxation's first steps, and DFT finished it. No distortion of lower symmetry was looked for, except any that an order of spins or orbitals brings, so the crystal may be unstable against one.", "The hull is built from a list of measured and predicted phases of these elements, in the same method. Most of those were relaxed by a learned potential and then loosely by DFT, which in a few left the potential's cell as it was.", "In our tests the cohesive energies of 22 transition metals missed by 0.4 eV per atom on average, and a compound carries its elements' errors in proportion.", "The states at the Fermi level are averaged over about 0.1 eV.", "A label such as Y1 counts that element's sites, in the structure's order.", "The formation energy is relative to hcp Y (ferromagnetic in r²SCAN, unlike the real metal; the moments lower that metal by about 40 meV per Y atom), ferromagnetic fcc Ni and hcp Zn.", "Our list of phases has no other structure of this formula, so none was compared."], "structure": {"cell": {"a": 5.07, "c": 23.75}, "sites": [["Y", "3a", 0, 0, 0], ["Y", "6c", 0, 0, 0.1397], ["Ni", "3b", 0, 0, 0.5], ["Ni", "18h", 0.1659, 0.8341, 0.4162], ["Zn", "6c", 0, 0, 0.3329]], "relaxed_in": "r²SCAN", "before_relaxation": {"source": "a calculated one from the Alexandria database", "space_group": "R-3m", "cell": {"a": 5.122, "c": 24.004}, "sites": [["Y", "3a", 0, 0, 0], ["Y", "6c", 0, 0, 0.1395], ["Ni", "3b", 0, 0, 0.5], ["Ni", "18h", 0.1665, 0.8335, 0.4166], ["Zn", "6c", 0, 0, 0.3331]]}}, "values": {"formation_energy_eV_per_atom": -0.396, "energy_above_hull_meV_per_atom": 6, "cohesive_energy_eV_per_atom": 4.39, "band_gap_eV": 0.0, "states_at_fermi_level_per_eV_per_atom": 0.49, "unenhanced_sommerfeld_coefficient_mJ_per_K2_per_mol_of_atoms": 1.16, "density_g_per_cm3": 7.62, "volume_Å3_per_atom": 14.69, "magnetic_order": "none", "dimensions_of_bonding": 3, "is_polar": false, "nearest_neighbours_Å": {"Ni–Zn": 2.45, "Ni–Ni": 2.47, "Y–Ni": 2.87, "Y–Zn": 2.93}, "neighbours": {"Y1": "6 Zn at 2.93 Å, 12 Ni at 3.21 Å and 2 Y at 3.32 Å", "Y2": "12 Ni (6 at 2.87, 3 at 3.00 and 3 at 3.01 Å) and 4 Y (3 at 3.20 and 1 at 3.32 Å)", "Ni1": "6 Ni at 2.47 Å and 6 Y at 3.00 Å [icosahedron]", "Ni2": "2 Zn at 2.45 and 2.46 Å, 5 Ni (1 at 2.47, 2 at 2.52 and 2 at 2.55 Å) and 5 Y (2 at 2.87, 1 at 3.01 and 2 at 3.21 Å) [icosahedron]", "Zn": "6 Ni (3 at 2.45 and 3 at 2.46 Å), 3 Y at 2.93 Å and 3 Zn at 2.93 Å"}, "lowest_mixture_of_other_formulas": [{"formula": "Y3Ni6Zn2", "space_group": "Im-3m", "share_of_atoms": 0.75, "formation_energy_eV_per_atom": -0.42, "structure_is_from": "Alexandria"}, {"formula": "YNi4Zn", "space_group": "Cmmm", "share_of_atoms": 0.182, "formation_energy_eV_per_atom": -0.354, "structure_is_by_analogy": true}, {"formula": "Y2Ni7", "space_group": "R-3m", "share_of_atoms": 0.068, "formation_energy_eV_per_atom": -0.335, "structure_is_from": "the Materials Project"}], "energy_above_that_mixture_meV_per_atom": 6}, "notes_on_the_results": {"notes": ["The relaxed crystal is itself among the listed phases, one from Alexandria.", "No lower state came from starting with parallel or opposed spins."]}, "run_times": {"relaxation_and_ground_state": ["The learned potential PET-OMat, first guess at the structure, which DFT may not use (12 atoms): 11 s on 4 vCPUs (AMD EPYC).", "r²SCAN single point, 7 runs (12 atoms): from 10 s (196 k-points, light settings) to 20 s (500 k-points) on 4 vCPUs, summing to 1.7 min.", "r²SCAN single point, 3 runs (24 atoms, spin-polarised, light settings): from 18 s (98 k-points) to 35 s (128 k-points) on 16 vCPUs (AMD EPYC), summing to 87 s.", "r²SCAN relaxation (12 atoms, 256 k-points, 7 steps): 13 s on 16 vCPUs (AMD EPYC).", "r²SCAN single point with band energies (12 atoms, 256 k-points, bands at 150 k-points): 13 s on 16 vCPUs (AMD EPYC).", "Together these used 38 vCPU-minutes."]}}